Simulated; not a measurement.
{"formula": "CdBe4Te5", "space_group": "I-4m2", "property": "second-order optical susceptibility", "method": {"name": "r²SCAN perturbation theory to third order, for the electrons at low frequency with the ions held, on the structure from r²SCAN+rVV10", "program": "The DFT code, with our own scripts for the figures over directions", "known_error": "In our tests on 17 crystals with gaps over 1.5 eV in r²SCAN, a main entry was typically 15% from the one measured with infrared light and at worst 3 times it, in NaNO₂, and small entries were far rougher."}, "notes": ["The response has local fields but no excitons, and keeps r²SCAN's own gap, which is about 2.1 eV on its k-mesh, though a mesh can miss the band edges.", "d is half of χ⁽²⁾, in Voigt's notation with x, y and z along a, b and c. Symmetry, and Kleinman's at low frequency, gives the entries that aren't listed, and all change sign in the inverted crystal.", "A powder's d is Kurtz and Perry's root mean square over orientations, which ignores phase matching. The largest d is a size, without its sign.", "Miller's ratio is the powder's d over the cube of the mean linear susceptibility.", "The values leave out spin–orbit coupling.", "The remaining notes are on the crystal's structure and ground state.", "The gap in r²SCAN+rVV10 is typically 20 to 30% too narrow, by our tests.", "With spin–orbit coupling a gap in r²SCAN+rVV10 is usually too narrow, so it needn't be nearer the real one than the gap without."], "structure": {"cell": {"a": 4.074, "c": 29.612}, "sites": [["Cd", "2a", 0, 0, 0], ["Be", "4e", 0, 0, 0.2033], ["Be", "4e", 0, 0, 0.3905], ["Te", "2c", 0, 0.5, 0.25], ["Te", "4f", 0, 0.5, 0.0637], ["Te", "4f", 0, 0.5, 0.6565]], "relaxed_in": "r²SCAN+rVV10", "starting_structure": "a calculated one, made by putting other elements into a structure from the Materials Project or the Crystallography Open Database and relaxing it with the learned potential PET-OMat"}, "values": {"powder_d_pm_per_V": 12.8, "largest_d_with_pump_and_harmonic_polarised_alike_pm_per_V": 17.6, "light_polarised_for_that_d": "at θ = 55° from z and φ = 0° from x", "d_pm_per_V": {"d31": -15.2}, "refractive_indices_for_light_polarised": {"across c": 2.651, "along c": 2.694}, "miller_ratio_pm_per_V": 0.057}, "ground_state": {"method": "r²SCAN+rVV10", "program": "dft", "energy_above_hull_meV_per_atom": 34, "magnetic_order": "none"}, "run_times": {"this_property": ["r²SCAN DFPT Raman tensors and χ⁽²⁾ with their ground state (10 atoms, 49 k-points, 200-point k-mesh for the density and further k-points of its own for the field's response): 2.8 min on 16 vCPUs (AMD EPYC)."]}}